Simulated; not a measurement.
{"series": "Core levels of the compounds MF4, as free molecules", "what_changes": "the central atom M", "about": "These values are gathered from the members' own records, and the series may have further members that aren't given here. A pair of members is compared in the methods that have both. The methods disagree on it if two put it in opposite orders, each by more than any stated margin, and it's otherwise too close to tell if one is within that margin. Signs are counted likewise. A percentage is null where the mean size is within the margin. Agreement between methods doesn't show that they're right.", "quantities": [{"quantity": "F 1s binding energy from the vacuum level, in eV", "methods_and_checks": ["Plane-wave PAW DFT in VASP 6.6.1, as the difference of total energies with and without a core hole, corrected on a surface for the hole's periodic images. Each functional takes the same structure, which r²SCAN+rVV10 in our DFT code relaxed, mostly from a learned potential's proposal. Each element's binding energies are tied to one measured line, so the functionals' agreement on their size shows little, and it's their changes between members that test them. The runs have a frozen core, and on our test molecules r²SCAN's 2p shifts of Al, Si, P and S were on average 6 to 7% larger than all-electron PySCF's, by up to 0.6 eV, and some metals' were off by as large a share or more. A small shift whose initial- and final-state parts nearly cancel can be off by a larger one. A member with unlike atoms of an element gives the sort that its note names. Unless the quantity names an element, that atom can be of another element from one member to the next, as the one that binds comes first. Outside metals each face has its own zero, its vacuum level, so a change of binding energy between faces includes that of their potentials, and spectra wouldn't show it as it stands. Members can differ in their site and coverage, and their own records have the known errors."], "members": [{"member": "CF4", "note": "1s of F bonded to C", "r²SCAN": 695.39, "HSE06": 695.42, "RPBE": 695.15, "PBEsol": 695.33}, {"member": "SiF4", "note": "1s of F bonded to Si", "r²SCAN": 694.57, "HSE06": 694.55, "RPBE": 694.34, "PBEsol": 694.52}, {"member": "SF4", "note": "1s of F bonded to S; the mean of 2 at 692.80 and 2 at 695.08 in r²SCAN", "r²SCAN": 693.94, "HSE06": 693.92, "RPBE": 693.71, "PBEsol": 693.89}, {"member": "TiF4", "note": "1s of F bonded to Ti", "r²SCAN": 692.82, "HSE06": 692.85, "RPBE": 692.62, "PBEsol": 692.81}, {"member": "GeF4", "note": "1s of F bonded to Ge", "r²SCAN": 693.85, "HSE06": 693.86, "RPBE": 693.65, "PBEsol": 693.83}, {"member": "ZrF4", "note": "1s of F bonded to Zr; its sort is unchecked against measurements", "r²SCAN": 692.42, "HSE06": 692.43, "RPBE": 692.26, "PBEsol": 692.44}, {"member": "SnF4", "note": "1s of F bonded to Sn", "r²SCAN": 692.91, "HSE06": 692.9, "RPBE": 692.71, "PBEsol": 692.9}, {"member": "HfF4", "note": "1s of F bonded to Hf; its sort is unchecked against measurements", "r²SCAN": 692.6, "HSE06": 692.6, "RPBE": 692.42, "PBEsol": 692.62}], "agreement": {"margin": 0.1, "all methods": {"on_each_member's_sign": {"agree": 8, "disagree": 0}, "on_each_pair's_order": {"agree": 26, "disagree": 0, "too_close_to_tell": 2}}, "HSE06 against r²SCAN": {"on_each_member's_sign": {"agree": 8, "disagree": 0}, "on_each_pair's_order": {"agree": 26, "disagree": 0, "too_close_to_tell": 2}, "mean_difference": 0.00375, "mean_absolute_difference_as_percent_of_the_mean_size": 0.0, "mean_absolute_difference_in_changes_between_members_as_percent_of_their_mean_size": 1.9}, "RPBE against r²SCAN": {"on_each_member's_sign": {"agree": 8, "disagree": 0}, "on_each_pair's_order": {"agree": 26, "disagree": 0, "too_close_to_tell": 2}, "mean_difference": -0.205, "mean_absolute_difference_as_percent_of_the_mean_size": 0.0, "mean_absolute_difference_in_changes_between_members_as_percent_of_their_mean_size": 2.6}, "PBEsol against r²SCAN": {"on_each_member's_sign": {"agree": 8, "disagree": 0}, "on_each_pair's_order": {"agree": 26, "disagree": 0, "too_close_to_tell": 2}, "mean_difference": -0.02, "mean_absolute_difference_as_percent_of_the_mean_size": 0.0, "mean_absolute_difference_in_changes_between_members_as_percent_of_their_mean_size": 3.0}}}]}